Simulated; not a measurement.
{"formula": "Zr2FeZn", "space_group": "P4/mmm", "property": "magnetic ground state among collinear orders", "method": {"name": "r²SCAN", "program": "dft", "known_error": "On metals of V to Ni other than oxides and halides in our tests, it told rightly whether a magnet has a net moment or is an antiferromagnet in 82 of 96, made strong magnets' net moments 14% too large on average, and gave moments to 13 of 22 that have no magnetic order. Its competing phases and elements may have used any of our builds. Put on one zero, their energies agreed within 0.13 meV per atom in nine of ten, but about one magnetic run in fifty ended in another state."}, "notes": ["The moments are spins alone, and a site's is that within a sphere whose radius is about 0.4 of its atom's shortest bond.", "Moments that are too large can reverse the polarisation's sign, as they do in iron.", "r²SCAN puts the magnetic metals Cr, Fe and Co too low in energy beside many of their compounds, so one that has been made can seem unstable, most of all where that element is among its competing phases.", "In our tests r²SCAN made most magnetic metals' net moments too large, a few by over half. A weak moment can be several times too large, and even a large one may not be real."], "caution": "Some of these results are doubtful; see the notes after them.", "values": {"magnetic_order": "ferrimagnetic", "kind_of_order_is_decided_in_this_method": true, "net_moment_μB_per_formula_unit": 0.44, "magnetisation_T": 0.073, "site_moments_μB": {"Zr": -0.37, "Fe": 1.86, "Zn": -0.04}, "spin_polarisation_at_fermi_level_percent": -3, "list_of_orders": [{"order": "parallel spins on Fe", "energy_meV_per_magnetic_atom": 0}, {"order": "spins opposed in none of the Fe–Fe pairs at 3.28 Å and all at 6.53 Å", "energy_meV_per_magnetic_atom": 7.1}, {"order": "spins opposed in 1/4 of the Fe–Fe pairs at 3.28 Å and none at 6.53 Å", "energy_meV_per_magnetic_atom": 88}, {"order": "spins opposed in half of the Fe–Fe pairs at 3.28 Å and all at 6.53 Å", "energy_meV_per_magnetic_atom": 139}, {"order": "spins opposed in all of the Fe–Fe pairs at 3.28 Å and none at 6.53 Å", "energy_meV_per_magnetic_atom": 211}]}, "structure": {"cell": {"a": 3.285, "c": 6.523}, "sites": [["Zr", "2g", 0, 0, 0.2359], ["Fe", "1c", 0.5, 0.5, 0], ["Zn", "1d", 0.5, 0.5, 0.5]], "relaxed_in": "r²SCAN", "starting_structure": "a calculated one from the Alexandria database"}, "ground_state": {"method": "r²SCAN", "program": "dft", "energy_above_hull_meV_per_atom": 52}, "notes_on_the_results": {"notes": ["By their coarse meshes of k-points, the list's energies can be several meV off.", "The polarisation is averaged over about 0.1 eV, and is negative since it favours the minority spin.", "The sites' moments are largely cancelled by an opposed spin that is spread over the other atoms and between them.", "This is the lowest state found from 13 collinear starts. The list's distances and energies, per Fe, are from rougher runs with fewer k-points, on the structure relaxed from parallel spins. With the two compared states relaxed and with the full k-points, the best other state whose large spins aren't parallel lies 5.7 meV per Fe higher. The list leaves out further states, from +139 up."]}}